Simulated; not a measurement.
{"formula": "SrS", "space_group": "Fm-3m", "property": "relaxed structure and ground state", "method": {"name": "PBE", "program": "VASP 6.6.1", "in_general": "The crystal is relaxed with density functional theory in VASP, a plane-wave PAW code, using PBE, a GGA functional, with spin. DFT starts from a learned potential's guess (PET-MAD or PET-OMat) where that lies near the starting structure, and from the starting structure too where the guess goes far. A few collinear magnetic orders are tried wherever a moment survives, and the relaxation keeps the starting symmetry unless such an order lowers it. All this is at 0 K, for perfectly ordered crystals, without zero-point energy, spin–orbit coupling, a Hubbard U or long-range dispersion forces. VASP gives the energies, forces and stresses, and our own optimiser moves the atoms and the cell, with the stress corrected for the finite cutoff."}, "values": {"volume_Å3_per_atom": 27.83, "density_g_per_cm3": 3.57, "formation_energy_eV_per_atom": -2.16, "band_gap_eV": 2.52, "least_direct_gap_eV": 2.98, "magnetic_order": "none"}, "structure": {"cell": {"a": 6.061}, "sites": [["Sr", "4a", 0, 0, 0], ["S", "4b", 0.5, 0.5, 0.5]], "relaxed_in": "PBE", "starting_structure": "a measured one from the Crystallography Open Database", "before_relaxation": {"space_group": "Fm-3m", "cell": {"a": 6.019}, "sites": [["Sr", "4a", 0, 0, 0], ["S", "4b", 0.5, 0.5, 0.5]]}}, "measured": ["Measured at an unlisted temperature: a = 6.019 Å (Rutt et al., Chemical Communications, 2006; COD 7101265). The relaxed volume is 2.1% larger."], "notes_on_the_results": {"notes": ["Relaxed SrS: space group Fm-3m, 2 atoms in the primitive cell, 27.83 Å³ per atom, 3.57 g/cm³", "Neighbours: Sr has 6 S at 3.03 Å [SrS₆ octahedron]. S has 6 Sr at 3.03 Å.", "Formation energy: −2.160 eV per atom, from fcc Sr (space group Fm-3m) and orthorhombic S₈ (space group Fddd).", "Magnetism: no moments survive from a start with parallel spins.", "Band gap (PBE): 2.52 eV, indirect, from Γ to X. The least direct gap is 2.98 eV, at X."]}, "run_times": {"this_calculation": ["VASP, PBE single point, 2 runs (2 atoms): 7 s (5×5×5 k-mesh, spin-polarised, light settings) and 9 s (7×7×7 k-mesh) on 16 vCPUs.", "The learned potential PET-OMat, finite-difference Hessian to precondition DFT's relaxation (2 atoms): 7 s on 4 vCPUs (AMD EPYC).", "VASP, PBE relaxation (2 atoms, 5×5×5 k-mesh, 2 steps): 16 s on 16 vCPUs (AMD EPYC).", "VASP, PBE single point with band energies (2 atoms, 6×6×6 k-mesh, bands at 52 k-points): 12 s on 16 vCPUs (AMD EPYC).", "Together these used 12 vCPU-minutes."]}}